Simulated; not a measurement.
{"formula": "RbBaRhH6", "space_group": "F-43m", "property": "refractive index and optical absorption", "method": {"name": "r²SCAN by independent particles, moved to HSE06's gap, without excitons, local fields, phonons or spin–orbit coupling", "program": "dft", "known_error": "In our tests on 54 crystals with direct gaps over 1.2 eV, it missed the refractive index measured below the gap by 3% on average, while Abbe numbers were about a quarter too high, and absorption near the edge was often only half the measured."}, "notes": ["If this gap lies between the filled and the empty d levels of Rh, excitations within that shell can absorb light far below it.", "The onsets share the error of HSE06's gap. In our tests on 13 compounds of Ru, Rh or Os without moments, to which it gave under 2.3 eV, HSE06's gap was always wider than the measured one, by 0.35 eV on average.", "The remaining notes are on the crystal's structure and ground state.", "The gap in r²SCAN is typically 20 to 30% too narrow, by our tests."], "values": {"refractive_index_at_long_wavelengths": 1.88, "electronic_permittivity": 3.53, "refractive_index_at_589_nm": 1.93, "abbe_number": 24, "onset_of_direct_absorption_at_1_per_μm_eV": 4.31, "onset_above_band_gap_eV": 0.07, "onset_of_direct_absorption_at_10_per_μm_eV": 4.81, "direct_absorption_at_589_nm_per_μm": 0, "efficiency_of_an_ideal_solar_cell_0.5_μm_thick_by_direct_absorption_percent": 0.0}, "structure": {"cell": {"a": 8.155}, "sites": [["Rb", "4a", 0, 0, 0], ["Ba", "4b", 0.5, 0.5, 0.5], ["Rh", "4c", 0.25, 0.25, 0.25], ["H", "24g", 0.0457, 0.25, 0.25]], "relaxed_in": "r²SCAN", "starting_structure": "a calculated one, made by putting other elements into a structure from the Materials Project or the Crystallography Open Database and relaxing it with the learned potential PET-OMat"}, "ground_state": {"method": "r²SCAN", "program": "dft", "energy_above_hull_meV_per_atom": 0, "magnetic_order": "none"}, "notes_on_the_results": {"notes": ["Every transition is moved up by 0.98 eV, which makes the least direct gap 4.24 eV, as in HSE06. That is also its band gap.", "The transition across r²SCAN's least direct gap, at X, is weak: its Kane energy 2|p|²/m is 0.11 eV, as a mean over polarisations. That is summed over the 2 transitions within about 0.03 eV of the lowest. The first transition at that point whose mean Kane energy is 1 eV or more lies 0.29 eV higher.", "Up to 11 eV, the mean ε₂, smoothed by 0.1 eV, has peaks of 5.2 at 5.6 eV, 6.6 at 6.4 eV, 3.5 at 7.5 eV and 3.5 at 9.8 eV."]}, "run_times": {"this_property": ["HSE06 single point (9 atoms, 4×4×4 k-mesh): 6 s on 16 vCPUs (AMD EPYC).", "r²SCAN single point with independent-particle optics (9 atoms, 5×5×5 k-mesh, 60 bands, k·p interpolation between the k-points): 15 s on 4 vCPUs (Intel Xeon).", "r²SCAN single point with independent-particle optics (9 atoms, 5×5×5 k-mesh, 1 k-point for the optics, 26 empty bands): 5 s on 4 vCPUs (AMD EPYC).", "Together these used 2.9 vCPU-minutes."]}}